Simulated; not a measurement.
{"material": "Zr₃Ir on 6H-SiC(0001)", "family": "contacts to silicon carbide", "design": {"semiconductor": "6H-SiC", "face": "(0001)", "contact": "Zr3Ir"}, "name": "Zr₃Ir on 6H-SiC(0001)", "semiconductor": "6H-SiC", "semiconductor_face": "(0001)", "contact": "Zr3Ir", "contact_structure": "relaxed from COD 2020030", "contact_space_group": "I-42m", "spin": "none, so any magnetic order is left out", "terminating_element": null, "segregated_element": null, "method": "Periodic cells of alternating semiconductor and contact, each with two interfaces and its own orientation of the contact, which takes the strain. The learned potential PET-MAD chose each cell's endings and arrangement. Our DFT code then relaxed all but the semiconductor's middle in r²SCAN (PAW, 480 eV). A barrier joins r²SCAN's Fermi level to the bulk's HSE06 band edges through the electrostatic potential in that middle, with spin–orbit coupling in the valence edge. It is the named face's, and the interface energy is the mean of that face's and the opposite one's. The interface energy is against the bulk semiconductor and the strained contact, whose strain energy is the learned potential's, at the chemical potentials given, and against the pure element for any added atoms. A relaxation has settled once its forces are under 0.12 eV/Å and the next step promises under 0.03 eV, or once they are under 0.35 eV/Å and two steps have gained under 0.03 eV.", "check_against_measurements": {"summary": "This method failed its comparison with measurements on such contacts. Against 8 published barriers of cleanly laid or reacted contacts on bare 6H-SiC, it was 0.39 eV off (root mean square), and 0.18 eV too high on average. Seven more, on oxygen-covered 3C-SiC, were 0.71 eV too low. Over all 15, the difference between two contacts was 0.51 eV off, which is worse than the 0.41 eV of predicting none, and had the right sign in only 12 of 23 pairs that differ by 0.2 eV or more. Most compounds, and interface energies, are unchecked. The calculated gaps are 0.11 to 0.14 eV under the measured ones in Hara's thesis (Kyoto University). So these values are this method's, and aren't known to be a real contact's.", "properties": {}}, "notes": ["with one cell, the barrier is that of the arrangement found, and another search could give a different one", "on this polar face the barrier is rough, as the potential's slope in the semiconductor's middle is followed in a straight line to the face", "every interface is clean and at 0 K; the search lets the outer 3 to 4 Å of each crystal mix, which for a reactive metal can take up most or all of the contact, as that may be only 11 Å thick", "the search is short and can miss the lowest arrangement, and the barriers have no image lowering or band bending", "the k-mesh is shifted to leave out the zone's centre, so states at a band's very edge aren't sampled; a negative barrier means that the Fermi level lies in the band, and its size is rough", "VASP supplied the band edges' small steps from the k-mesh to the true extrema, and the spin–orbit shift", "the search could add or remove outer atoms, so the element that meets the contact needn't be the one that usually ends this face"], "electron_barrier_eV": 0.59, "hole_barrier_eV": 2.32, "hse06_band_gap_eV": 2.91, "interface_energy_J_per_m2": 0.58, "values_are": "means over the cells", "cells_without_a_result": 0, "barrier_standard_error_eV": 0.27, "barrier_standard_error_is": "from the 0.27 eV by which such a contact's cells usually scatter", "chemical_potentials_against_the_elements_eV": {"Si": -0.36, "C": -0.36, "Zr": -0.39, "Ir": -1.16}, "cells": [{"contact_face": "(110)", "contact_strains_percent": [1.0, -6.9], "area_angstrom2": 41.0, "formula": "C45Ir9Si45Zr28", "electron_barrier_eV": 0.59, "hole_barrier_eV": 2.32, "interface_energy_J_per_m2": 0.58, "rough_electron_barrier_at_the_opposite_face_eV": 0.61, "k_mesh": [6, 4, 1], "largest_force_eV_per_angstrom": 0.075, "relaxation_settled": true, "thickest_mixed_layer_angstrom": 0.0, "contact_atoms": 37, "contact_atoms_over_3.6_angstrom_from_the_semiconductors": 27, "structure_from_the_learned_potential": {"lattice_angstrom": [[0.0, 5.329, 0.0], [-7.692, -2.664, 0.0], [3.071, 0.027, 40.659]], "species": ["Zr", "Zr", "Zr", "Ir", "Ir", "Zr", "Zr", "Zr", "Zr", "Zr", "C", "C", "C", "C", "C", "Si", "Si", "Si", "Si", "Si", "C", "C", "C", "C", "C", "Si", "Si", "Si", "Si", "Si", "C", "C", "C", "C", "C", "Si", "Si", "Si", "Si", "Si", "C", "C", "C", "C", "C", "Si", "Si", "Si", "Si", "Si", "C", "C", "C", "C", "C", "Si", "Si", "Si", "Si", "Si", "C", "C", "C", "C", "C", "Si", "Si", "Si", "Si", "Si", "C", "C", "C", "C", "C", "Si", "Si", "Si", "Si", "Si", "C", "C", "C", "C", "C", "Si", "Si", "Si", "Si", "Si", "C", "C", "C", "C", "C", "Si", "Si", "Si", "Si", "Si", "Ir", "Zr", "Zr", "Zr", "Zr", "Zr", "Ir", "Ir", "Zr", "Zr", "Zr", "Zr", "Zr", "Zr", "Ir", "Ir", "Zr", "Zr", "Zr", "Zr", "Zr", "Zr", "Ir", "Ir", "Zr", "Zr", "Zr"], "cartesian_positions_angstrom": [[-6.152, 2.494, -15.071], [-3.423, 3.947, -14.835], [-1.188, 1.282, -14.834], [-3.895, 1.282, -14.367], [-0.716, 3.945, -14.363], [-6.154, -0.028, -12.49], [-1.588, 2.676, -12.096], [-3.027, 0.012, -12.097], [-4.618, 2.657, -12.089], [-7.688, 2.658, -12.089], [-7.688, 0.879, -10.409], [-4.622, 0.878, -10.41], [-6.154, -1.768, -10.41], [-3.088, 3.556, -10.355], [-1.53, 0.892, -10.354], [-6.155, 1.752, -9.767], [-4.639, -0.876, -9.755], [-7.668, -0.876, -9.754], [-3.078, 1.773, -9.729], [-1.54, 4.438, -9.729], [-6.154, 1.779, -7.88], [-4.62, -0.887, -7.871], [-7.689, -0.887, -7.87], [-3.081, 1.772, -7.858], [-1.536, 4.437, -7.858], [-7.689, -2.664, -7.233], [-4.619, 2.666, -7.232], [-6.154, 0.002, -7.23], [-3.081, -0.005, -7.226], [-1.537, 2.659, -7.227], [-6.155, 0.002, -5.347], [-3.078, -0.002, -5.345], [-4.618, 2.666, -5.348], [0.0, -0.0, -5.349], [-1.539, 2.662, -5.345], [0.0, 1.775, -4.715], [-4.617, -0.888, -4.715], [-6.154, 1.777, -4.715], [-1.538, 4.439, -4.716], [-3.079, 1.776, -4.716], [0.0, 1.776, -2.831], [-4.615, -0.888, -2.831], [-6.153, 1.776, -2.831], [-1.538, 4.441, -2.831], [-3.077, 1.776, -2.831], [-1.538, 0.888, -2.204], [-6.153, -1.776, -2.204], [0.0, 3.553, -2.204], [-3.077, 3.553, -2.204], [-4.615, 0.888, -2.204], [-1.538, 0.888, -0.317], [-6.153, -1.776, -0.317], [0.0, 3.553, -0.317], [-3.077, 3.553, -0.317], [-4.615, 0.888, -0.317], [-6.153, 0.0, 0.314], [-3.077, 0.0, 0.314], [-4.615, 2.664, 0.314], [0.0, 0.0, 0.314], [-1.538, 2.664, 0.314], [-6.153, 0.0, 2.206], [-3.077, 0.0, 2.206], [-4.615, 2.664, 2.206], [0.0, 0.0, 2.206], [-1.538, 2.664, 2.206], [-1.538, 0.888, 2.831], [-6.153, -1.776, 2.831], [0.0, 3.553, 2.831], [-3.077, 3.553, 2.831], [-4.615, 0.888, 2.831], [-1.536, 0.891, 4.728], [-6.159, -1.781, 4.727], [0.005, 3.549, 4.727], [-3.076, 3.56, 4.722], [-4.618, 0.891, 4.728], [0.001, 1.775, 5.355], [-4.625, -0.89, 5.338], [-6.155, 1.774, 5.355], [-1.529, 4.44, 5.339], [-3.077, 1.787, 5.335], [-3.076, 1.79, 7.227], [-1.523, 4.436, 7.234], [-4.629, -0.891, 7.233], [-7.688, -0.889, 7.269], [-6.155, 1.776, 7.269], [-3.076, -0.0, 7.785], [-4.615, 2.666, 7.866], [-1.538, 2.664, 7.866], [-6.154, 0.003, 7.893], [-7.69, 2.667, 7.893], [-3.079, -0.006, 9.608], [-4.615, 2.66, 9.803], [-1.542, 2.66, 9.803], [-7.694, 2.672, 9.833], [-6.154, 0.007, 9.833], [-3.077, 1.732, 10.332], [-1.568, 4.448, 10.346], [-4.587, -0.883, 10.348], [-7.694, -0.874, 10.452], [-6.152, 1.79, 10.453], [-3.072, -0.035, 12.024], [-4.536, 2.67, 12.668], [-1.614, 2.668, 12.669], [-6.126, 0.021, 12.659], [-0.028, 0.021, 12.659], [-3.079, -0.077, 14.482], [-0.821, 1.338, 15.137], [-5.338, 1.334, 15.142], [-0.305, 3.983, 15.594], [-5.854, -1.346, 15.597], [-3.082, 2.584, 16.217], [-3.084, -0.092, 17.611], [-0.348, 1.32, 17.938], [-5.817, 1.317, 17.942], [-0.8, 3.972, 18.413], [-5.367, -1.36, 18.419], [-3.084, 2.545, 19.369], [-4.529, 0.057, 20.787], [-7.639, 0.038, 20.753], [-6.224, 2.702, 20.756], [-1.636, 0.06, 20.792], [-3.08, 2.541, 22.338], [-0.864, 4.014, 23.113], [-5.294, -1.316, 23.115], [-0.327, 1.338, 23.555], [-5.833, 1.338, 23.561], [-3.08, -0.106, 24.31]]}, "structure_relaxed_in_r2scan": {"lattice_angstrom": [[0.0, 5.329, 0.0], [-7.692, -2.664, 0.0], [3.075, -0.004, 40.673]], "species": ["Zr", "Zr", "Zr", "Ir", "Ir", "Zr", "Zr", "Zr", "Zr", "Zr", "C", "C", "C", "C", "C", "Si", "Si", "Si", "Si", "Si", "C", "C", "C", "C", "C", "Si", "Si", "Si", "Si", "Si", "C", "C", "C", "C", "C", "Si", "Si", "Si", "Si", "Si", "C", "C", "C", "C", "C", "Si", "Si", "Si", "Si", "Si", "C", "C", "C", "C", "C", "Si", "Si", "Si", "Si", "Si", "C", "C", "C", "C", "C", "Si", "Si", "Si", "Si", "Si", "C", "C", "C", "C", "C", "Si", "Si", "Si", "Si", "Si", "C", "C", "C", "C", "C", "Si", "Si", "Si", "Si", "Si", "C", "C", "C", "C", "C", "Si", "Si", "Si", "Si", "Si", "Ir", "Zr", "Zr", "Zr", "Zr", "Zr", "Ir", "Ir", "Zr", "Zr", "Zr", "Zr", "Zr", "Zr", "Ir", "Ir", "Zr", "Zr", "Zr", "Zr", "Zr", "Zr", "Ir", "Ir", "Zr", "Zr", "Zr"], "cartesian_positions_angstrom": [[-6.159, 2.507, -15.108], [-3.46, 3.99, -14.809], [-1.159, 1.342, -14.81], [-3.872, 1.332, -14.38], [-0.749, 4.003, -14.379], [-6.152, -0.014, -12.443], [-1.598, 2.679, -12.094], [-3.018, 0.018, -12.093], [-4.609, 2.645, -12.091], [-7.701, 2.647, -12.092], [-7.682, 0.872, -10.414], [-4.624, 0.873, -10.412], [-6.153, -1.767, -10.42], [-3.087, 3.55, -10.365], [-1.527, 0.885, -10.364], [-6.153, 1.751, -9.778], [-4.637, -0.882, -9.76], [-7.669, -0.883, -9.761], [-3.076, 1.767, -9.741], [-1.538, 4.431, -9.741], [-6.153, 1.776, -7.882], [-4.618, -0.891, -7.87], [-7.688, -0.89, -7.87], [-3.079, 1.768, -7.861], [-1.534, 4.433, -7.861], [-7.687, -2.665, -7.24], [-4.618, 2.663, -7.24], [-6.153, -0.0, -7.237], [-3.079, -0.009, -7.236], [-1.535, 2.657, -7.235], [-6.153, -0.0, -5.344], [-3.076, -0.003, -5.344], [-4.616, 2.662, -5.346], [0.002, -0.002, -5.346], [-1.538, 2.661, -5.344], [0.001, 1.775, -4.718], [-4.615, -0.89, -4.718], [-6.153, 1.775, -4.718], [-1.537, 4.439, -4.719], [-3.077, 1.774, -4.719], [0.0, 1.776, -2.831], [-4.615, -0.888, -2.831], [-6.153, 1.776, -2.831], [-1.538, 4.441, -2.831], [-3.077, 1.776, -2.831], [-1.538, 0.888, -2.204], [-6.153, -1.776, -2.204], [0.0, 3.553, -2.204], [-3.077, 3.553, -2.204], [-4.615, 0.888, -2.204], [-1.538, 0.888, -0.317], [-6.153, -1.776, -0.317], [0.0, 3.553, -0.317], [-3.077, 3.553, -0.317], [-4.615, 0.888, -0.317], [-6.153, 0.0, 0.314], [-3.077, 0.0, 0.314], [-4.615, 2.664, 0.314], [0.0, 0.0, 0.314], [-1.538, 2.664, 0.314], [-6.153, 0.0, 2.206], [-3.077, 0.0, 2.206], [-4.615, 2.664, 2.206], [0.0, 0.0, 2.206], [-1.538, 2.664, 2.206], [-1.538, 0.888, 2.831], [-6.153, -1.776, 2.831], [0.0, 3.553, 2.831], [-3.077, 3.553, 2.831], [-4.615, 0.888, 2.831], [-1.536, 0.891, 4.722], [-6.158, -1.78, 4.721], [0.004, 3.549, 4.721], [-3.077, 3.559, 4.716], [-4.616, 0.89, 4.722], [0.001, 1.776, 5.355], [-4.624, -0.89, 5.34], [-6.154, 1.775, 5.355], [-1.53, 4.44, 5.34], [-3.077, 1.786, 5.337], [-3.077, 1.79, 7.22], [-1.525, 4.439, 7.225], [-4.63, -0.89, 7.226], [-7.69, -0.888, 7.259], [-6.156, 1.777, 7.259], [-3.077, 0.0, 7.794], [-4.615, 2.666, 7.87], [-1.539, 2.667, 7.87], [-6.154, 0.004, 7.895], [-7.692, 2.668, 7.895], [-3.077, -0.005, 9.617], [-4.615, 2.662, 9.78], [-1.54, 2.663, 9.779], [-7.692, 2.674, 9.813], [-6.155, 0.01, 9.813], [-3.077, 1.748, 10.349], [-1.558, 4.444, 10.37], [-4.597, -0.886, 10.366], [-7.7, -0.87, 10.458], [-6.148, 1.794, 10.461], [-3.084, -0.009, 11.994], [-4.558, 2.679, 12.713], [-1.584, 2.679, 12.715], [-6.139, 0.002, 12.665], [-0.016, 0.001, 12.668], [-3.072, -0.062, 14.463], [-0.829, 1.348, 15.141], [-5.339, 1.361, 15.144], [-0.327, 3.991, 15.584], [-5.842, -1.316, 15.588], [-3.088, 2.6, 16.226], [-3.081, -0.069, 17.515], [-0.357, 1.313, 17.961], [-5.812, 1.323, 17.954], [-0.808, 3.967, 18.427], [-5.348, -1.355, 18.429], [-3.087, 2.553, 19.356], [-4.532, 0.004, 20.784], [-7.591, -0.016, 20.764], [-6.262, 2.645, 20.763], [-1.62, 0.051, 20.784], [-3.076, 2.538, 22.334], [-0.851, 3.989, 23.102], [-5.302, -1.335, 23.117], [-0.347, 1.341, 23.568], [-5.805, 1.346, 23.57], [-3.07, -0.094, 24.249]]}}], "notes_on_the_results": {"notes": ["the chemical potentials given are in the middle of the range that the two crystals allow; the search could add or remove atoms at those, as if from a reservoir, and the interface energy includes what that gained; had the two crystals been their only source, with pure elements left over, the same cells would give about 0.7 J/m², or less if those elements reacted in turn"]}, "run_times": ["structure search with the learned potential PET-MAD, 2 runs (127 to 185 atoms): 740 to 1,123 s each on 16 vCPUs (AMD EPYC).", "r²SCAN relaxation in our DFT code (127 atoms): 148 s on 16 vCPUs (AMD EPYC).", "r²SCAN single point in our DFT code (127 atoms): 396 s on 16 vCPUs (AMD EPYC)."]}